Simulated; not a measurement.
{"formula": "ScPd6Zn3", "space_group": "P2_1/m", "property": "orbital make-up of the electronic states", "method": {"name": "r²SCAN, with Löwdin's projections of the states", "program": "our DFT code", "known_error": "In our tests on 61 crystals, our DFT code and VASP agreed within 0.05 eV on a centre and 1 point on a share nine times in ten, but another choice of orbitals often changes a share by 10 to 60% of itself, and typically moves a centre by 0.1 eV, or by 0.3 for an early metal's d and 0.7 for a metal's p."}, "notes": ["Our DFT code projects the states on free atoms' orbitals, made orthogonal by Löwdin's method, and our own script averages over energy, so counts and shares are approximate.", "A shell's centre is the mean energy of the middle 80% of its filled states, over all its element's atoms, and its marks are the means around their 10% and 90% points. Its count includes its share of the bonds, so a formally empty shell has one too.", "In our tests against measurement (in arXiv:1505.05245 and arXiv:2007.11150), r²SCAN put the d states of Zn and Cd 1.6 to 3.2 eV too high.", "Energies are from the Fermi level, and states are counted down to −12 eV, or −17 for Sc 3d and Zn 3d. A shell may have gaps between its marks, so its centre is a mean and needn't be a level. Weight in a distant band can pull a mark far out, and the centre too.", "Densities of states are of both spins, and are converged to about 5%, except beside narrow peaks and in dips. Those at the Fermi level are averaged over about 0.1 eV, so beside a steep edge they take in its tail.", "The d shell of Sc is wide enough to take in part of the neighbours' states, so its weight in the filled states and at the Fermi level can be too high."], "caution": "Some of these results are doubtful; see the notes after them.", "values": {"filled_shells": {"Sc 3d": {"electrons_per_atom": 1.7, "centre_eV": -2.77, "lower_mark_eV": -4.7, "upper_mark_eV": -0.5}, "Pd 4d": {"electrons_per_atom": 9.5, "centre_eV": -3.09, "lower_mark_eV": -4.9, "upper_mark_eV": -1.5}, "Zn 3d": {"electrons_per_atom": 10.0, "centre_eV": -7.3, "lower_mark_eV": -7.6, "upper_mark_eV": -6.5}}, "states_at_the_fermi_level_per_eV_per_atom": 0.26, "mean_states_per_eV_per_atom_in_ranges_from_the_fermi_level": {"−1.5 to 0 eV": 0.49, "−0.3 to 0 eV": 0.29, "0 to 0.3 eV": 0.27, "0 to 1.5 eV": 0.37}, "shares_at_the_fermi_level_percent": {"Pd 4d": 31, "Sc 3d": 15, "Zn 3d": 1, "the rest": 54}, "states_at_the_fermi_level_per_eV_per_atom_of_its_element": {"Sc 3d": 0.38, "Pd 4d": 0.13, "Zn 3d": 0.007}}, "structure": {"cell": {"a": 8.125, "b": 4.092, "c": 8.972, "beta": 97.3}, "sites": [["Sc", "2e", 0.0617, 0.25, 0.3796], ["Pd", "2e", 0.1675, 0.25, 0.7128], ["Pd", "2e", 0.3766, 0.25, 0.3087], ["Pd", "2e", 0.5392, 0.25, 0.8997], ["Pd", "2e", 0.7342, 0.25, 0.4835], ["Pd", "2e", 0.8477, 0.25, 0.787], ["Pd", "2e", 0.9338, 0.25, 0.0886], ["Zn", "2e", 0.2479, 0.25, 0.0221], ["Zn", "2e", 0.4504, 0.25, 0.6043], ["Zn", "2e", 0.6513, 0.25, 0.1876]], "relaxed_in": "r²SCAN", "starting_structure": "a calculated one from the Alexandria database"}, "ground_state": {"method": "r²SCAN", "program": "our DFT code", "energy_above_hull_meV_per_atom": 45, "magnetic_order": "none"}, "notes_on_the_results": {"notes": ["Within 1.5 eV of the Fermi level the density of states, per eV and atom and averaged over about 0.1 eV, is highest (1.11) at the lower end of that range. Within 1.5 eV of the Fermi level it is lowest (0.25) at +0.05 eV.", "The rest of the states lies in shells that aren't named, such as most elements' outer s, or in no orbital, as between the atoms. At the Fermi level it is so large that the named shells are a poor description. Most metals' empty p shells aren't projected on, so their neighbours' counts and shares take in part of that weight."]}, "run_times": {"this_property": ["Our DFT code, r²SCAN single point with density of states (20 atoms, 180 k-points, 1,024-point k-mesh for the density of states): 3.1 min on 16 vCPUs (Intel Xeon)."]}}